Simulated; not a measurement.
{"formula": "Ga4Al3", "space_group": "P6_3/m", "property": "Bader charges", "method": {"name": "r²SCAN, with Bader's analysis of the density", "program": "our DFT code", "known_error": "In our tests on over 100 crystals, our DFT code's and VASP's mean charges of an element differed by 0.01 e in the median, and by about 0.3 e at most, in perchlorates, where our DFT code's match a calculation with all the electrons."}, "notes": ["Sites are numbered by element in the order of the structure's list, and are given only where an element's atoms differ by 0.05 e or more.", "A Bader charge is not an oxidation state: in a salt it's usually smaller, and in an alloy it also counts how the atoms share the space.", "Our own script averages the atoms' charges, and gives any maximum of the density on a bond between two like atoms of a non-metal or metalloid to those atoms.", "Electrons between the atoms, as in an electride, count as an atom's unless the density has a maximum there."], "values": {"mean_charges_e": {"Ga": -0.39, "Al": 0.52}, "charges_of_unlike_sites_e": {"Ga1": -0.77, "Ga2": -0.26}, "mean_basin_volumes_Å3": {"Ga": 21.1, "Al": 15.4}}, "structure": {"cell": {"a": 10.43, "c": 2.77}, "sites": [["Ga", "2c", "1/3", "2/3", 0.25], ["Ga", "6h", 0.2573, 0.0608, 0.25], ["Al", "6h", 0.4623, 0.3711, 0.25]], "relaxed_in": "r²SCAN", "starting_structure": "a calculated one from the Alexandria database"}, "ground_state": {"method": "r²SCAN", "program": "our DFT code", "energy_above_hull_meV_per_atom": 152, "magnetic_order": "none"}, "run_times": {"this_property": ["Our DFT code, r²SCAN single point with Bader charges (14 atoms, 450 k-points): 15 s on 16 vCPUs (Intel Xeon)."]}}